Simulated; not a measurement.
{"formula": "RbU(SO4)2", "space_group": "P6_3/mmc", "property": "band gap", "method": {"name": "HSE06, without phonons or spin–orbit coupling", "program": "dft", "known_error": "We have no test on such magnets, and in our tests on four magnetic dioxides of actinides HSE06 missed the measured gap by 0.3 eV on average."}, "notes": ["The least direct gap is taken within one spin.", "Spin–orbit coupling, which is left out, splits a partly filled f shell, and may change this gap markedly.", "The remaining notes are on the crystal's structure and ground state.", "A real form can lie above another if it is made at high pressure or temperature. DFT can also misrank two forms, as r²SCAN puts rutile above anatase, and hcp Co above bcc.", "The ground state's moments on uranium are the spins alone, without the orbital moments that spin–orbit coupling brings. The real moments on uranium, and their order, may be quite different, or they may vanish.", "r²SCAN+U can choose the wrong magnetic order, or give one to a crystal that really has none."], "caution": "The crystal's structure or ground state is in some doubt; see the notes after the results.", "values": {"band_gap_eV": 3.3, "gap_type": "indirect", "valence_top_at": "M", "conduction_bottom_at": "Γ", "least_direct_gap_eV": 3.43, "least_direct_gap_at": "Γ", "band_gap_with_spin_orbit_eV": null, "sizes_of_the_largest_moments_within_atomic_spheres_μB": {"U": 2.61}}, "structure": {"cell": {"a": 5.325, "c": 14.1}, "sites": [["Rb", "2c", "1/3", "2/3", 0.25], ["U", "2a", 0, 0, 0], ["S", "4f", "1/3", "2/3", 0.5967], ["O", "4f", "1/3", "2/3", 0.009], ["O", "12k", 0.1819, 0.3638, 0.6312]], "relaxed_in": "r²SCAN+U (U = 1 eV on uranium)", "starting_structure": "a measured one from the Crystallography Open Database"}, "ground_state": {"method": "r²SCAN+U", "program": "dft", "energy_above_hull_meV_per_atom": 27, "band_gap_eV": 2.59, "band_gap_with_spin_orbit_eV": 2.41, "magnetic_order": "ferromagnetic", "kind_of_order_is_decided_in_this_method": false}, "notes_on_the_results": {"notes": ["Both edges belong to the majority spin.", "HSE06 with spin–orbit coupling isn't set up here for magnets. The change that the coupling makes in r²SCAN+U would leave a gap of 3.12 eV, but what it does to this partly filled shell there needn't hold in HSE06.", "The remaining notes are on the crystal's structure and ground state.", "Another structure of this formula, in space group P6_3/mmc too, with much the same sites, lies 6 meV per atom below the crystal.", "The magnetic order is undecided, since the lowest states are too close to rank with confidence.", "The gap depends on the order: in r²SCAN+U and on the same k-points, another state, with opposed spins and no net moment, has a gap that is 0.07 eV wider."]}, "run_times": {"this_property": ["HSE06 single point with band energies, 2 runs (24 atoms, 32 k-points, bands at 3 k-points, spin-polarised): 2.9 to 3.0 min each on 16 vCPUs (AMD EPYC).", "PBEsol+U single point, 6 runs (24 atoms, 9 k-points, spin-polarised): 8 to 87 s each on 4 vCPUs (AMD EPYC), summing to 4.0 min.", "PBEsol+U search for the lowest filling of the orbitals (24 atoms, 9 k-points, spin-polarised, light settings): 2.5 min on 4 vCPUs (AMD EPYC).", "Together these used 2.0 vCPU-hours."]}}